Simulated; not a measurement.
{"formula": "MgCoB", "space_group": "P4/nmm", "property": "relaxed structure and formation energy", "method": {"name": "r²SCAN", "program": "dft", "known_error": "On alloys and other crystals with few anions or none in our tests, it missed measured formation enthalpies by 0.05 eV per atom and volumes by 1.5% on average. Its competing phases and elements may have used any of our builds. Put on one zero, their energies agreed within 0.13 meV per atom in nine of ten, but about one magnetic run in fifty ended in another state."}, "notes": ["A learned potential took the relaxation's first steps, and DFT finished it. No distortion of lower symmetry was looked for, except any that an order of spins or orbitals brings, so the crystal may be unstable against one.", "The hull is built from a list of measured and predicted phases of these elements, in the same method. Most of those were relaxed by a learned potential and then loosely by DFT, which in a few left the potential's cell as it was.", "In our tests the cohesive energies of 22 transition metals missed by 0.4 eV per atom on average, and a compound carries its elements' errors in proportion.", "The states at the Fermi level are averaged over about 0.1 eV.", "The formation energy is relative to hcp Mg, ferromagnetic fcc Co (lower in r²SCAN than its usual form) and α-rhombohedral B.", "r²SCAN puts the magnetic metals Cr, Fe and Co too low in energy beside many of their compounds, so one that has been made can seem unstable, most of all where that element is among its competing phases. In our tests, the formation energies of CoSb, Co₂P, Zr₂Co, HfCo₂, FeGe, FeSi and Cr₃Si lay about 0.1 to 0.2 eV per atom above measured ones, but those of Pt's alloys with Cr or Fe (CrPt₃, FePt, FePt₃ and Fe₃Pt) lay about as far below."], "structure": {"origin_choice": 2, "cell": {"a": 3.501, "c": 5.647}, "sites": [["Mg", "2c", 0.25, 0.25, 0.3416], ["Co", "2a", 0.75, 0.25, 0], ["B", "2c", 0.25, 0.25, 0.826]], "relaxed_in": "r²SCAN", "before_relaxation": {"source": "a calculated one from the Alexandria database", "space_group": "P4/nmm", "origin_choice": 2, "cell": {"a": 3.523, "c": 5.643}, "sites": [["Mg", "2c", 0.25, 0.25, 0.3454], ["Co", "2a", 0.75, 0.25, 0], ["B", "2c", 0.25, 0.25, 0.8215]]}}, "values": {"formation_energy_eV_per_atom": -0.157, "energy_above_hull_meV_per_atom": 56, "cohesive_energy_eV_per_atom": 4.37, "band_gap_eV": 0.0, "states_at_fermi_level_per_eV_per_atom": 0.21, "unenhanced_sommerfeld_coefficient_mJ_per_K2_per_mol_of_atoms": 0.48, "density_g_per_cm3": 4.51, "volume_Å3_per_atom": 11.54, "magnetic_order": "none", "dimensions_of_bonding": 3, "is_polar": false, "nearest_neighbours_Å": {"Co–B": 2.01, "Mg–Co": 2.6}, "neighbours": {"Mg": "4 Co at 2.60 Å, 6 B (4 at 2.65, 1 at 2.74 and 1 at 2.91 Å) and 4 Mg at 3.05 Å", "Co": "4 B at 2.01 Å, 4 Co at 2.48 Å and 4 Mg at 2.60 Å [CoB₄ tetrahedron, angles 104 to 121°]", "B": "4 Co at 2.01 Å and 5 Mg (4 at 2.65 and 1 at 2.74 Å)"}, "lowest_mixture_of_other_formulas": [{"formula": "CoB", "space_group": "Pnma", "share_of_atoms": 0.667, "formation_energy_eV_per_atom": -0.287, "structure_is_from": "the Materials Project"}, {"formula": "Mg", "share_of_atoms": 0.333}], "energy_above_that_mixture_meV_per_atom": 35}, "notes_on_the_results": {"notes": ["The crystal lies 56 meV per atom above another structure of this formula, one from our own calculations in space group P2_1/c. That structure has a formation energy of −0.212 eV per atom and 11.0 Å³ per atom, and is listed with 12 atoms in its primitive cell. On its own mesh of k-points, that structure's gap is zero in r²SCAN.", "No lower state came from starting with parallel or opposed spins.", "Its electrons could fill whole bands, but these overlap the next by at least 1.57 eV."]}, "run_times": {"relaxation_and_ground_state": ["The learned potential PET-OMat, first guess at the structure, which DFT may not use (6 atoms): 12 s on 4 vCPUs (AMD EPYC).", "r²SCAN single point, 12 runs: from 5 s (6 atoms, 490 k-points, light settings) to 12 s (12 atoms, 250 k-points, spin-polarised, light settings) on 4 vCPUs (AMD EPYC), summing to 1.7 min.", "r²SCAN relaxation (6 atoms, 576 k-points, 6 steps): 10 s on 4 vCPUs (AMD EPYC).", "r²SCAN single point with band energies (6 atoms, 640 k-points, bands at 270 k-points): 9 s on 4 vCPUs (AMD EPYC).", "Together these used 8.9 vCPU-minutes."]}}